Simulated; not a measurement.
{"formula": "Cs2PbFeCl6", "space_group": "Immm", "property": "effective masses", "method": {"name": "r²SCAN+U+rVV10 without spin–orbit coupling or phonons, as the bare bands' conductivity masses, averaged over each edge's carriers at 300 K", "program": "The DFT code and BoltzTraP2 26.3.1"}, "notes": ["A carrier's mass is the harmonic mean over directions.", "The distance to the next band is the least at one k-point, among the states within 0.1 eV of the edge.", "The masses are averaged over magnetic domains.", "Spin–orbit coupling on its heavy atoms can change the masses markedly.", "The moments are held in their order, which a real crystal may have lost at 300 K. Another order, even of nearly the same energy, can halve or double a heavy mass.", "These masses can depend strongly on the U, and with the same U two codes differed by a quarter in one of our tests. Real carriers in such a crystal may hop as small polarons, which are left out.", "The remaining notes are on the crystal's structure and ground state.", "In our tests on five chlorides and bromides, the gap in r²SCAN with a U was up to 1.5 eV too narrow.", "With spin–orbit coupling a gap in r²SCAN+U+rVV10 is usually too narrow, so it needn't be nearer the real one than the gap without.", "r²SCAN+U+rVV10 can choose the wrong magnetic order, or give one to a crystal that really has none.", "With a U, an order of the d orbitals can distort a crystal far more than it really does."], "caution": "Some of these results are doubtful; see the notes after them.", "values": {"electron_mass_mₑ": 2.6, "electron_masses_by_direction_mₑ": {"along a": 1.6, "along c": 3.4, "along b": 3.9}, "electron_density_of_states_mass_mₑ": 2.9, "effective_density_of_conduction_states_at_300_K_per_cm3": 1.2e+20, "distance_to_the_next_conduction_band_of_its_spin_eV": 0.17, "hole_mass_mₑ": 22, "hole_masses_by_direction_mₑ": {"along a": 15, "along c": 21, "along b": 42}, "hole_density_of_states_mass_mₑ": 9.4, "effective_density_of_valence_states_at_300_K_per_cm3": 7.3e+20, "distance_to_the_next_valence_band_of_its_spin_eV": 0.13}, "structure": {"cell": {"a": 7.461, "b": 7.512, "c": 10.637}, "sites": [["Cs", "4i", 0, 0, 0.251], ["Pb", "2b", 0, 0.5, 0.5], ["Fe", "2d", 0.5, 0, 0.5], ["Cl", "4j", 0.5, 0, 0.2651], ["Cl", "8n", 0.2326, 0.2664, 0]], "relaxed_in": "r²SCAN+U+rVV10 (U = 2.5 eV on Fe)", "starting_structure": "a calculated one from the Open Quantum Materials Database"}, "ground_state": {"method": "r²SCAN+U+rVV10", "program": "dft", "energy_above_hull_meV_per_atom": 15, "magnetic_order": "antiferromagnetic"}, "notes_on_the_results": {"notes": ["The magnetic cell is twice as large as the crystal's primitive cell. That folds the bands, so the next band can be the same one, brought from another wavevector.", "The remaining notes are on the crystal's structure and ground state.", "The crystal's structure is within 0.1 Å of space group Fm-3m.", "The crystal's relaxation began in space group Fm-3m with 10 atoms in the primitive cell, and didn't keep that symmetry."], "on_the_method": {"known_error": "We have no test on magnets or on bands as narrow as its holes', whose masses depend strongly on the functional and the U, and whose real carriers often hop as small polarons."}}, "run_times": {"this_property": ["r²SCAN+U+rVV10 single point with band energies, 5 runs (20 atoms, 64 k-points, spin-polarised): from 43 s (bands at 32 k-points) to 3.5 min (bands at 320 k-points) on 16 vCPUs (Intel Xeon), summing to 11 min.", "BoltzTraP2, band interpolation and Boltzmann transport (20 atoms, 12 bands, 327 irreducible k-points): 4 s on 4 vCPUs (AMD EPYC).", "Together these used 2.8 vCPU-hours."]}}